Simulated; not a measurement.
{"material": "amorphous Hf₅₁La₃₇Ti₁₂ oxide", "nominal_atomic_percent": {"Hf": 18.12, "La": 13.14, "O": 64.48, "Ti": 4.26}, "how_its_cells_were_made": "The learned potential PET-MAD-S 1.6 cooled 6 melts of about 101 atoms (starting temperature 4300 to 4500 K) at 96 to 290 K/ps, with its pressure corrected to DFT's, to 45% of their starting temperature, and then to 300 K in a few ps. VASP, in r²SCAN+rVV10 without spin, then relaxed each glass's atoms and volume at 0 K. Springs kept the hot anions from pairing. So fast a quench leaves more disorder than a real glass has, and the composition may really crystallise or unmix.", "cell": "Number 4 of 6. One cell's values scatter about the glass's.", "atoms_in_the_cell": {"Hf": 19, "La": 14, "O": 67, "Ti": 4}, "structure": {"method": "A learned potential's quench, last relaxed in r²SCAN+rVV10 by our DFT code.", "cubic_cell_side_angstrom": 11.383, "positions_angstrom": {"Hf": [[5.16, 10.39, 5.09], [6.41, 7.49, 4.65], [4.43, 1.86, 6.14], [10.72, 3.21, 6.99], [4.95, 4.6, 4.25], [7.6, 1.15, 7.76], [0.12, 4.08, 0.97], [3.48, 0.2, 11.19], [1.28, 6.1, 3.22], [2.55, 0.45, 3.53], [2.34, 0.22, 7.73], [4.4, 5.88, 10.27], [5.81, 2.68, 9.9], [9.63, 8.32, 4.33], [8.11, 8.99, 7.24], [9.81, 3.7, 3.72], [1.74, 3.42, 4.78], [3.65, 3.4, 1.58], [1.26, 6.6, 10.49]], "La": [[9.99, 7.49, 1.07], [11.37, 9.43, 9.01], [7.06, 4.98, 1.6], [2.05, 3.14, 9.4], [8.95, 4.23, 10.0], [3.12, 5.75, 7.12], [10.98, 6.48, 6.8], [10.42, 0.26, 1.75], [4.54, 9.08, 8.36], [7.29, 10.57, 10.62], [7.6, 4.79, 6.65], [10.61, 0.2, 5.41], [4.44, 8.02, 1.64], [6.98, 1.75, 3.84]], "O": [[9.74, 8.13, 7.92], [8.47, 6.09, 11.38], [2.38, 1.44, 5.57], [4.6, 0.83, 4.25], [9.68, 9.53, 2.69], [6.35, 0.74, 6.22], [8.46, 10.75, 8.13], [5.66, 6.24, 3.12], [4.62, 4.09, 9.3], [0.4, 0.0, 7.36], [10.67, 2.28, 0.25], [4.55, 4.91, 0.71], [11.31, 2.57, 5.11], [6.21, 8.97, 6.23], [4.41, 1.96, 0.07], [4.11, 11.03, 6.8], [2.34, 7.8, 3.28], [11.18, 2.39, 8.82], [0.61, 0.08, 3.49], [6.87, 10.73, 3.89], [8.12, 11.32, 1.44], [3.1, 7.25, 11.17], [2.99, 10.17, 4.64], [8.32, 7.26, 5.7], [4.6, 6.84, 8.52], [7.83, 4.12, 3.8], [9.14, 1.9, 6.63], [9.78, 4.71, 7.93], [3.03, 7.91, 6.24], [5.41, 3.29, 2.73], [3.56, 1.96, 7.95], [1.23, 3.93, 7.1], [7.59, 5.98, 8.87], [0.93, 7.15, 8.53], [5.94, 7.0, 11.17], [0.23, 8.66, 5.3], [6.91, 8.72, 8.95], [11.29, 4.95, 10.54], [5.94, 3.19, 5.48], [6.12, 0.8, 9.2], [3.13, 4.87, 3.17], [2.94, 11.15, 1.65], [7.13, 3.12, 8.33], [2.33, 9.81, 8.52], [5.6, 5.93, 5.71], [5.08, 8.76, 3.88], [7.02, 3.46, 11.21], [1.96, 3.33, 0.49], [8.57, 8.63, 10.98], [2.56, 2.4, 3.1], [9.38, 1.74, 3.44], [1.43, 5.6, 5.17], [0.48, 4.1, 3.09], [9.64, 4.42, 1.77], [9.07, 9.82, 5.57], [7.85, 7.97, 3.22], [0.19, 8.21, 10.99], [8.67, 1.5, 9.76], [0.87, 6.04, 1.21], [2.53, 5.36, 9.5], [3.59, 3.81, 5.62], [9.87, 4.62, 5.53], [6.29, 9.42, 1.32], [10.75, 6.86, 3.45], [10.63, 11.03, 10.73], [4.67, 10.2, 10.58], [2.13, 0.71, 9.83]], "Ti": [[7.47, 7.26, 10.17], [2.08, 8.62, 4.93], [10.39, 1.31, 10.09], [7.57, 9.86, 2.46]]}}, "density": {"method": "The volume that VASP's r²SCAN+rVV10 gave after the learned potential's quench.", "known_error": "It was 4% from the measured density (root mean square) in 45 oxide glasses and dense films.", "g_per_cm3": 7.43}, "thermal_conductivity": {"method": "Calculated by the harmonic theory of Allen and Feldman, in r²SCAN+rVV10 without spin, by our plane-wave PAW DFT code. That relaxed the cell's atoms again at its volume, to 0.003 eV/Å, and found its force constants by perturbation theory, at 500 eV and Γ. They were interpolated to 4×4×4 wavevectors, with the long-ranged forces of the Born charges. A mode's diffusivity sums its couplings to the others by the heat flux, and we gave that sum's delta function a Gaussian's standard deviation of 0.95 meV, which is four spacings of the lower half of the modes. The modes have Bose–Einstein statistics, and the structure is frozen at every temperature. Anharmonicity, the long free paths of sound waves, any electrons' heat and a film's interfaces are left out.", "known_error": "It usually reads low, and it failed its check on films. For about 55 bulk oxide glasses at room temperature, it gave a median 0.8 of the measured value, and 0.65 to 1.1 for eight in ten. About a quarter of those were measured as diffusivities, which we multiplied by our own heat capacities. For 19 oxide and nitride films the median was 0.8 too, but that range was 0.5 to 1.6, and it predicted the changes between one laboratory's films no better than assuming none. In–Zn and In–Ga–Zn oxides read 0.45 to 0.75, and no oxide of Hf or Zr could be checked. Other temperatures are nearly unchecked, and the cold values can be much lower still, as Si₃N₄'s was at 100 K.", "at_300_k_w_per_m_k": 0.757, "along_x_y_and_z_at_300_k_w_per_m_k": [0.773, 0.731, 0.766], "by_temperature_w_per_m_k": {"100 K": 0.395, "150 K": 0.533, "200 K": 0.634, "250 K": 0.706, "300 K": 0.757, "400 K": 0.82, "500 K": 0.855, "600 K": 0.875}}, "dielectric_response": {"method": "Perturbation theory in r²SCAN+rVV10 by our DFT code, on a shifted 2×2×2 mesh, with the ions' part from the harmonic modes at Γ. One soft mode can dominate that part in a cell.", "known_error": "These weren't themselves checked against measurements. In 356 oxide cells both constants were a median 2% above those of a method in VASP, whose static constant erred by about 25% against measured oxides. That one was 1.6 to 1.8 times too high for five of nine films with much La or Zr, and only 0.4 to 0.6 of the four highest measured constants, those of Nb₂O₅, SrTa₂O₆, LaLuO₃ and a bismuth borate.", "electronic_dielectric_constant": 4.22, "static_dielectric_constant": 20.6, "mean_born_charges_e": {"Hf": 4.83, "La": 4.26, "O": -2.51, "Ti": 4.13}}, "notes_on_the_results": {"remarks": ["1 of the 6 melts showed Bragg peaks at first, and ended amorphous only when cooled again, faster."]}, "run_times": ["r²SCAN+rVV10 relaxation, perturbation theory with a field and Allen–Feldman sums in our DFT code (104 atoms): 1,175 s on 16 vCPUs (AMD EPYC)."]}